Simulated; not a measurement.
{"formula": "SrGa2S4", "space_group": "I422", "property": "refractive index and optical absorption", "method": {"name": "r²SCAN by independent particles, moved to HSE06's gap, without excitons, local fields, phonons or spin–orbit coupling", "program": "dft", "known_error": "In our tests on 54 crystals with direct gaps over 1.2 eV, it missed the refractive index measured below the gap by 3% on average, while Abbe numbers were about a quarter too high, and absorption near the edge was often only half the measured."}, "notes": ["The onsets share the error of HSE06's gap. In our tests on 150 semiconductors to which it gave 1 to 4 eV, HSE06 missed the measured gap by 0.3 eV on average, and was up to about 1 eV too narrow in ionic ones.", "Coordinates of k are in the reciprocal axes of the conventional cell.", "The remaining notes are on the crystal's structure and ground state.", "The gap in r²SCAN is typically 20 to 30% too narrow, by our tests."], "caution": "The crystal's structure or ground state is in some doubt; see the notes after the results.", "structure": {"cell": {"a": 7.462, "c": 5.98}, "sites": [["Sr", "2a", 0, 0, 0], ["Ga", "4c", 0, 0.5, 0], ["S", "8j", 0.1642, 0.6642, 0.25]], "relaxed_in": "r²SCAN", "starting_structure": "a calculated one from the Alexandria database"}, "values": {"refractive_index_at_long_wavelengths": 2.19, "electronic_permittivity": 4.82, "refractive_index_at_589_nm": 2.27, "refractive_index_at_589_nm_by_polarisation": {"across c": 2.22, "along c": 2.38}, "birefringence_at_long_wavelengths": 0.145, "birefringence_at_589_nm": 0.163, "abbe_number": 22, "onset_of_direct_absorption_at_1_per_μm_eV": 4.57, "onset_above_band_gap_eV": 0.7, "onset_of_direct_absorption_at_10_per_μm_eV": 4.82, "direct_absorption_at_589_nm_per_μm": 0, "efficiency_of_an_ideal_solar_cell_0.5_μm_thick_by_direct_absorption_percent": 0.0}, "ground_state": {"method": "r²SCAN", "program": "dft", "energy_above_hull_meV_per_atom": 33, "magnetic_order": "none"}, "notes_on_the_results": {"notes": ["Every transition is moved up by 0.77 eV, which makes the least direct gap 4.09 eV, as in HSE06. The band gap in HSE06 is 3.87 eV, and without phonons nothing is absorbed between the two.", "The transition across r²SCAN's least direct gap, at the zone-boundary point k = (1, 0, 0), is forbidden or nearly so: its Kane energy 2|p|²/m is under 0.01 eV. The first transition at that point whose mean Kane energy is 1 eV or more lies 1.30 eV higher.", "Direct absorption that is under 1 per μm, but can still matter in a thick piece, begins at the least direct gap of 4.09 eV.", "Up to 11 eV, the mean ε₂, smoothed by 0.1 eV, has a peak of 11 at 7.3 eV.", "The remaining notes are on the crystal's structure and ground state.", "The crystal lies 33 meV per atom above another structure of this formula, one from the Materials Project in space group Fddd."]}, "run_times": {"this_property": ["HSE06 single point with band energies (7 atoms, 45 k-points, bands at 8 k-points): 13 s on 16 vCPUs (AMD EPYC).", "r²SCAN single point with independent-particle optics (7 atoms, 96 k-points, 48-point k-mesh for the optics, 67 bands, k·p interpolation between the k-points): 28 s on 4 vCPUs (AMD EPYC).", "r²SCAN single point with independent-particle optics (7 atoms, 96 k-points, 1 k-point for the optics, 20 empty bands): 9 s on 4 vCPUs (AMD EPYC).", "Together these used 5.9 vCPU-minutes."]}}